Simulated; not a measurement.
{"formula": "ZnSiO3", "space_group": "Pbca", "property": "shifts of the vibrations at Γ with pressure", "method": {"name": "harmonic modes at Γ, from force constants by perturbation theory in r²SCAN, in cells with 2% less and more volume, with the shape and atoms relaxed", "program": "The DFT code, with our own scripts for the modes and their slopes", "known_error": "In our tests on 14 insulators without moments, half of 62 measured slopes, all under 10 cm⁻¹ per GPa, were met within 0.4, and nine in ten within 1.1."}, "notes": ["A Grüneisen parameter is −d ln ν/d ln V, and a slope is that times the frequency over the bulk modulus, both at zero pressure and 0 K.", "Under 50 cm⁻¹ neither a Grüneisen parameter nor a slope counts as a value, since a small error in the forces can change them much.", "In our tests, two codes' Grüneisen parameters differed by up to 0.15 for lines above 170 cm⁻¹, and mostly by up to 0.4 for those from 90 to 150, and none under 90 was compared. For a line near 90 cm⁻¹ that pressure softens fast, they were −5.9 and −4.4.", "Polar modes are taken at their transverse frequencies.", "The remaining notes are on the crystal's structure and ground state.", "The measured crystal that matches it was made under high pressure, and may be only metastable at normal pressure.", "The gap in r²SCAN is typically 20 to 30% too narrow, by our tests."], "values": {"highest_mode_slope_cm-1_per_GPa": 3.5, "highest_mode_gruneisen_parameter": 0.2, "least_gruneisen_parameter_of_modes_from_50_cm-1": null, "modes": [{"frequency_cm-1": 46, "symmetry": "B1g", "allowed_in": "Raman", "gruneisen_parameter": null, "slope_cm-1_per_GPa": null, "kinetic_energy_and_motion": "O 68%, Zn 22%"}, {"frequency_cm-1": 46, "symmetry": "B2u", "allowed_in": "infrared", "gruneisen_parameter": null, "slope_cm-1_per_GPa": null, "kinetic_energy_and_motion": "O 53%, Zn 38%"}, {"frequency_cm-1": 60, "symmetry": "B2g", "allowed_in": "Raman", "gruneisen_parameter": 1.3, "slope_cm-1_per_GPa": 1.2, "kinetic_energy_and_motion": "Zn 47%, O 33%, Si 20%"}, {"frequency_cm-1": 60, "symmetry": "Ag", "allowed_in": "Raman", "gruneisen_parameter": 1.4, "slope_cm-1_per_GPa": 1.4, "kinetic_energy_and_motion": "Zn 62%, O 27%"}, {"frequency_cm-1": 63, "symmetry": "Au", "allowed_in": "neither Raman nor infrared", "gruneisen_parameter": 0.8, "slope_cm-1_per_GPa": 0.8, "kinetic_energy_and_motion": "Zn 51%, O 31%, Si 18%"}, {"frequency_cm-1": 68, "symmetry": "B2u", "allowed_in": "infrared", "gruneisen_parameter": 1.6, "slope_cm-1_per_GPa": 1.7, "kinetic_energy_and_motion": "O 52%, Zn 26%, Si 22%"}, {"frequency_cm-1": 71, "symmetry": "Ag", "allowed_in": "Raman", "gruneisen_parameter": null, "slope_cm-1_per_GPa": null, "kinetic_energy_and_motion": "O 78%"}, {"frequency_cm-1": 74, "symmetry": "B3u", "allowed_in": "infrared", "gruneisen_parameter": null, "slope_cm-1_per_GPa": null, "kinetic_energy_and_motion": "O 70%, Zn 23%"}, {"frequency_cm-1": 84, "symmetry": "B1g", "allowed_in": "Raman", "gruneisen_parameter": 2.8, "slope_cm-1_per_GPa": 3.8, "kinetic_energy_and_motion": "Zn 65%, O 22%"}, {"frequency_cm-1": 84, "symmetry": "B3u", "allowed_in": "infrared", "gruneisen_parameter": 8.1, "slope_cm-1_per_GPa": 10.8, "kinetic_energy_and_motion": "Zn 53%, O 29%, Si 18%"}, {"frequency_cm-1": 91, "symmetry": "B1u", "allowed_in": "infrared", "gruneisen_parameter": 1.1, "slope_cm-1_per_GPa": 1.5, "kinetic_energy_and_motion": "Zn 57%, O 32%"}, {"frequency_cm-1": 93, "symmetry": "Ag", "allowed_in": "Raman", "gruneisen_parameter": 3.1, "slope_cm-1_per_GPa": 4.6, "kinetic_energy_and_motion": "Zn 45%, O 37%, Si 18%"}, {"frequency_cm-1": 94, "symmetry": "Au", "allowed_in": "neither Raman nor infrared", "gruneisen_parameter": 2.7, "slope_cm-1_per_GPa": 4.0, "kinetic_energy_and_motion": "Zn 77%, O 16%"}, {"frequency_cm-1": 96, "symmetry": "B1g", "allowed_in": "Raman", "gruneisen_parameter": 1.3, "slope_cm-1_per_GPa": 2.0, "kinetic_energy_and_motion": "Zn 55%, O 32%"}, {"frequency_cm-1": 97, "symmetry": "B3g", "allowed_in": "Raman", "gruneisen_parameter": null, "slope_cm-1_per_GPa": null, "kinetic_energy_and_motion": "Zn 84%"}, {"frequency_cm-1": 98, "symmetry": "B2g", "allowed_in": "Raman", "gruneisen_parameter": 1.1, "slope_cm-1_per_GPa": 1.8, "kinetic_energy_and_motion": "Zn 77%, O 17%"}, {"frequency_cm-1": 102, "symmetry": "B2u", "allowed_in": "infrared", "gruneisen_parameter": 2.5, "slope_cm-1_per_GPa": 4.1, "kinetic_energy_and_motion": "Zn 77%"}, {"frequency_cm-1": 102, "symmetry": "B3g", "allowed_in": "Raman", "gruneisen_parameter": 2.0, "slope_cm-1_per_GPa": 3.2, "kinetic_energy_and_motion": "Zn 84%"}, {"frequency_cm-1": 104, "symmetry": "B3u", "allowed_in": "infrared", "gruneisen_parameter": 1.2, "slope_cm-1_per_GPa": 1.9, "kinetic_energy_and_motion": "Zn 66%, O 25%"}, {"frequency_cm-1": 105, "symmetry": "B1u", "allowed_in": "infrared", "gruneisen_parameter": null, "slope_cm-1_per_GPa": null, "kinetic_energy_and_motion": "Zn 66%, O 23%"}, {"frequency_cm-1": 106, "symmetry": "B2g", "allowed_in": "Raman", "gruneisen_parameter": 2.1, "slope_cm-1_per_GPa": 3.6, "kinetic_energy_and_motion": "Zn 75%, O 22%"}, {"frequency_cm-1": 110, "symmetry": "B1g", "allowed_in": "Raman", "gruneisen_parameter": 4.8, "slope_cm-1_per_GPa": 8.5, "kinetic_energy_and_motion": "Zn 77%, O 19%"}, {"frequency_cm-1": 111, "symmetry": "Ag", "allowed_in": "Raman", "gruneisen_parameter": 2.7, "slope_cm-1_per_GPa": 4.8, "kinetic_energy_and_motion": "Zn 86%"}, {"frequency_cm-1": 113, "symmetry": "Au", "allowed_in": "neither Raman nor infrared", "gruneisen_parameter": 0.6, "slope_cm-1_per_GPa": 1.0, "kinetic_energy_and_motion": "Zn 75%, O 21%"}, {"frequency_cm-1": 119, "symmetry": "Ag", "allowed_in": "Raman", "gruneisen_parameter": 1.8, "slope_cm-1_per_GPa": 3.3, "kinetic_energy_and_motion": "Zn 58%, O 37%"}, {"frequency_cm-1": 120, "symmetry": "B3g", "allowed_in": "Raman", "gruneisen_parameter": 0.5, "slope_cm-1_per_GPa": 0.8, "kinetic_energy_and_motion": "Zn 82%"}, {"frequency_cm-1": 120, "symmetry": "B1g", "allowed_in": "Raman", "gruneisen_parameter": 1.4, "slope_cm-1_per_GPa": 2.8, "kinetic_energy_and_motion": "Zn 53%, O 36%"}, {"frequency_cm-1": 124, "symmetry": "B3u", "allowed_in": "infrared", "gruneisen_parameter": 1.2, "slope_cm-1_per_GPa": 2.3, "kinetic_energy_and_motion": "Zn 72%, O 21%"}, {"frequency_cm-1": 125, "symmetry": "B2u", "allowed_in": "infrared", "gruneisen_parameter": 2.3, "slope_cm-1_per_GPa": 4.6, "kinetic_energy_and_motion": "Zn 82%, O 15%"}, {"frequency_cm-1": 130, "symmetry": "B3u", "allowed_in": "infrared", "gruneisen_parameter": 2.3, "slope_cm-1_per_GPa": 4.7, "kinetic_energy_and_motion": "Zn 74%, O 20%"}, {"frequency_cm-1": 130, "symmetry": "B2g", "allowed_in": "Raman", "gruneisen_parameter": 0.7, "slope_cm-1_per_GPa": 1.4, "kinetic_energy_and_motion": "Zn 76%, O 19%"}, {"frequency_cm-1": 135, "symmetry": "Ag", "allowed_in": "Raman", "gruneisen_parameter": 3.7, "slope_cm-1_per_GPa": 8.0, "kinetic_energy_and_motion": "Zn 73%, O 18%"}, {"frequency_cm-1": 135, "symmetry": "B3g", "allowed_in": "Raman", "gruneisen_parameter": 0.5, "slope_cm-1_per_GPa": 1.0, "kinetic_energy_and_motion": "Zn 55%, O 31%"}, {"frequency_cm-1": 135, "symmetry": "Au", "allowed_in": "neither Raman nor infrared", "gruneisen_parameter": 1.1, "slope_cm-1_per_GPa": 2.3, "kinetic_energy_and_motion": "Zn 68%, O 25%"}, {"frequency_cm-1": 137, "symmetry": "B2u", "allowed_in": "infrared", "gruneisen_parameter": 3.5, "slope_cm-1_per_GPa": 7.6, "kinetic_energy_and_motion": "Zn 62%, O 32%"}, {"frequency_cm-1": 137, "symmetry": "B1u", "allowed_in": "infrared", "gruneisen_parameter": 0.5, "slope_cm-1_per_GPa": 1.1, "kinetic_energy_and_motion": "Zn 75%, O 21%"}, {"frequency_cm-1": 140, "symmetry": "B2g", "allowed_in": "Raman", "gruneisen_parameter": 2.3, "slope_cm-1_per_GPa": 5.1, "kinetic_energy_and_motion": "Zn 40%, O 37%, Si 23%"}, {"frequency_cm-1": 140, "symmetry": "Au", "allowed_in": "neither Raman nor infrared", "gruneisen_parameter": 1.0, "slope_cm-1_per_GPa": 2.2, "kinetic_energy_and_motion": "O 41%, Zn 38%, Si 22%"}, {"frequency_cm-1": 142, "symmetry": "B3g", "allowed_in": "Raman", "gruneisen_parameter": 0.2, "slope_cm-1_per_GPa": 0.4, "kinetic_energy_and_motion": "O 47%, Zn 29%, Si 23%"}, {"frequency_cm-1": 142, "symmetry": "B1u", "allowed_in": "infrared", "gruneisen_parameter": 1.7, "slope_cm-1_per_GPa": 3.9, "kinetic_energy_and_motion": "Zn 62%, O 29%"}, {"frequency_cm-1": 143, "symmetry": "B1g", "allowed_in": "Raman", "gruneisen_parameter": 2.1, "slope_cm-1_per_GPa": 4.8, "kinetic_energy_and_motion": "O 42%, Zn 39%, Si 18%"}, {"frequency_cm-1": 145, "symmetry": "B3u", "allowed_in": "infrared", "gruneisen_parameter": 1.9, "slope_cm-1_per_GPa": 4.3, "kinetic_energy_and_motion": "O 49%, Zn 30%, Si 21%"}, {"frequency_cm-1": 147, "symmetry": "B1g", "allowed_in": "Raman", "gruneisen_parameter": 0.5, "slope_cm-1_per_GPa": 1.2, "kinetic_energy_and_motion": "Zn 62%, O 28%"}, {"frequency_cm-1": 147, "symmetry": "Ag", "allowed_in": "Raman", "gruneisen_parameter": 0.0, "slope_cm-1_per_GPa": -0.1, "kinetic_energy_and_motion": "Zn 46%, O 36%, Si 19%"}, {"frequency_cm-1": 150, "symmetry": "B1u", "allowed_in": "infrared", "gruneisen_parameter": 0.7, "slope_cm-1_per_GPa": 1.6, "kinetic_energy_and_motion": "Zn 53%, O 28%, Si 18%"}, {"frequency_cm-1": 152, "symmetry": "B2u", "allowed_in": "infrared", "gruneisen_parameter": 0.9, "slope_cm-1_per_GPa": 2.1, "kinetic_energy_and_motion": "O 47%, Zn 40%"}, {"frequency_cm-1": 154, "symmetry": "B3g", "allowed_in": "Raman", "gruneisen_parameter": 1.2, "slope_cm-1_per_GPa": 2.9, "kinetic_energy_and_motion": "O 62%, Zn 23%"}, {"frequency_cm-1": 154, "symmetry": "Au", "allowed_in": "neither Raman nor infrared", "gruneisen_parameter": 1.4, "slope_cm-1_per_GPa": 3.4, "kinetic_energy_and_motion": "Zn 50%, O 36%"}, {"frequency_cm-1": 155, "symmetry": "B2g", "allowed_in": "Raman", "gruneisen_parameter": 0.7, "slope_cm-1_per_GPa": 1.8, "kinetic_energy_and_motion": "O 49%, Zn 37%"}, {"frequency_cm-1": 159, "symmetry": "Ag", "allowed_in": "Raman", "gruneisen_parameter": 1.4, "slope_cm-1_per_GPa": 3.5, "kinetic_energy_and_motion": "O 50%, Zn 29%, Si 20%"}, {"frequency_cm-1": 159, "symmetry": "B1u", "allowed_in": "infrared", "gruneisen_parameter": 1.4, "slope_cm-1_per_GPa": 3.5, "kinetic_energy_and_motion": "Zn 77%, O 19%"}, {"frequency_cm-1": 162, "symmetry": "Au", "allowed_in": "neither Raman nor infrared", "gruneisen_parameter": 2.1, "slope_cm-1_per_GPa": 5.4, "kinetic_energy_and_motion": "Zn 74%, O 20%"}, {"frequency_cm-1": 163, "symmetry": "B2g", "allowed_in": "Raman", "gruneisen_parameter": 2.2, "slope_cm-1_per_GPa": 5.7, "kinetic_energy_and_motion": "Zn 77%, O 18%"}, {"frequency_cm-1": 167, "symmetry": "B3g", "allowed_in": "Raman", "gruneisen_parameter": 2.5, "slope_cm-1_per_GPa": 6.7, "kinetic_energy_and_motion": "Zn 77%, O 19%"}, {"frequency_cm-1": 191, "symmetry": "B1g", "allowed_in": "Raman", "gruneisen_parameter": 0.19, "slope_cm-1_per_GPa": 0.6, "kinetic_energy_and_motion": "Zn 54%, O 31%, Si 15%"}, {"frequency_cm-1": 196, "symmetry": "B2u", "allowed_in": "infrared", "gruneisen_parameter": null, "slope_cm-1_per_GPa": null, "kinetic_energy_and_motion": "Zn 51%, O 36%"}, {"frequency_cm-1": 202, "symmetry": "B3u", "allowed_in": "infrared", "gruneisen_parameter": 1.31, "slope_cm-1_per_GPa": 4.2, "kinetic_energy_and_motion": "Zn 46%, O 42%"}, {"frequency_cm-1": 206, "symmetry": "B1u", "allowed_in": "infrared", "gruneisen_parameter": 2.04, "slope_cm-1_per_GPa": 6.7, "kinetic_energy_and_motion": "O 77%, Zn 15%"}, {"frequency_cm-1": 207, "symmetry": "B1g", "allowed_in": "Raman", "gruneisen_parameter": null, "slope_cm-1_per_GPa": null, "kinetic_energy_and_motion": "O 59%, Zn 31%"}, {"frequency_cm-1": 209, "symmetry": "Au", "allowed_in": "neither Raman nor infrared", "gruneisen_parameter": 0.72, "slope_cm-1_per_GPa": 2.4, "kinetic_energy_and_motion": "O 61%, Zn 35%"}, {"frequency_cm-1": 218, "symmetry": "Ag", "allowed_in": "Raman", "gruneisen_parameter": null, "slope_cm-1_per_GPa": null, "kinetic_energy_and_motion": "O 50%, Zn 40%"}, {"frequency_cm-1": 222, "symmetry": "B3u", "allowed_in": "infrared", "gruneisen_parameter": 0.03, "slope_cm-1_per_GPa": 0.1, "kinetic_energy_and_motion": "O 47%, Zn 36%, Si 17%"}, {"frequency_cm-1": 225, "symmetry": "B2g", "allowed_in": "Raman", "gruneisen_parameter": 0.5, "slope_cm-1_per_GPa": 1.8, "kinetic_energy_and_motion": "Zn 49%, O 43%"}, {"frequency_cm-1": 227, "symmetry": "B3g", "allowed_in": "Raman", "gruneisen_parameter": -0.07, "slope_cm-1_per_GPa": -0.2, "kinetic_energy_and_motion": "Zn 50%, O 35%"}, {"frequency_cm-1": 230, "symmetry": "B2u", "allowed_in": "infrared", "gruneisen_parameter": 1.25, "slope_cm-1_per_GPa": 4.6, "kinetic_energy_and_motion": "O 57%, Zn 38%"}, {"frequency_cm-1": 232, "symmetry": "Ag", "allowed_in": "Raman", "gruneisen_parameter": 0.74, "slope_cm-1_per_GPa": 2.7, "kinetic_energy_and_motion": "O 60%, Si 23%, Zn 17%"}, {"frequency_cm-1": 232, "symmetry": "B3u", "allowed_in": "infrared", "gruneisen_parameter": null, "slope_cm-1_per_GPa": null, "kinetic_energy_and_motion": "O 63%, Si 23%"}, {"frequency_cm-1": 235, "symmetry": "B1u", "allowed_in": "infrared", "gruneisen_parameter": 1.07, "slope_cm-1_per_GPa": 4.0, "kinetic_energy_and_motion": "O 56%, Zn 41%"}, {"frequency_cm-1": 241, "symmetry": "B2g", "allowed_in": "Raman", "gruneisen_parameter": 1.44, "slope_cm-1_per_GPa": 5.5, "kinetic_energy_and_motion": "O 72%, Zn 18%"}, {"frequency_cm-1": 243, "symmetry": "B3g", "allowed_in": "Raman", "gruneisen_parameter": 1.03, "slope_cm-1_per_GPa": 4.0, "kinetic_energy_and_motion": "O 54%, Zn 39%"}, {"frequency_cm-1": 243, "symmetry": "Au", "allowed_in": "neither Raman nor infrared", "gruneisen_parameter": null, "slope_cm-1_per_GPa": null, "kinetic_energy_and_motion": "O 76%, Si 15%"}, {"frequency_cm-1": 244, "symmetry": "B2u", "allowed_in": "infrared", "gruneisen_parameter": 0.5, "slope_cm-1_per_GPa": 1.9, "kinetic_energy_and_motion": "O 66%, Si 20%"}, {"frequency_cm-1": 246, "symmetry": "B1g", "allowed_in": "Raman", "gruneisen_parameter": 0.75, "slope_cm-1_per_GPa": 3.0, "kinetic_energy_and_motion": "O 61%, Si 26%"}, {"frequency_cm-1": 249, "symmetry": "B3u", "allowed_in": "infrared", "gruneisen_parameter": 0.66, "slope_cm-1_per_GPa": 2.6, "kinetic_energy_and_motion": "O 60%, Zn 27%"}, {"frequency_cm-1": 250, "symmetry": "Ag", "allowed_in": "Raman", "gruneisen_parameter": 0.24, "slope_cm-1_per_GPa": 0.9, "kinetic_energy_and_motion": "O 53%, Si 28%, Zn 19%"}, {"frequency_cm-1": 254, "symmetry": "B1g", "allowed_in": "Raman", "gruneisen_parameter": 0.5, "slope_cm-1_per_GPa": 2.0, "kinetic_energy_and_motion": "O 75%"}, {"frequency_cm-1": 257, "symmetry": "Au", "allowed_in": "neither Raman nor infrared", "gruneisen_parameter": 0.32, "slope_cm-1_per_GPa": 1.3, "kinetic_energy_and_motion": "Zn 56%, O 39%"}, {"frequency_cm-1": 258, "symmetry": "B3g", "allowed_in": "Raman", "gruneisen_parameter": 1.14, "slope_cm-1_per_GPa": 4.7, "kinetic_energy_and_motion": "O 76%, Si 17%"}, {"frequency_cm-1": 262, "symmetry": "B1g", "allowed_in": "Raman", "gruneisen_parameter": 0.4, "slope_cm-1_per_GPa": 1.7, "kinetic_energy_and_motion": "O 71%, Si 27%"}, {"frequency_cm-1": 262, "symmetry": "B2u", "allowed_in": "infrared", "gruneisen_parameter": 0.65, "slope_cm-1_per_GPa": 2.7, "kinetic_energy_and_motion": "O 59%, Si 32%"}, {"frequency_cm-1": 265, "symmetry": "B3u", "allowed_in": "infrared", "gruneisen_parameter": null, "slope_cm-1_per_GPa": null, "kinetic_energy_and_motion": "O 78%"}, {"frequency_cm-1": 266, "symmetry": "B2u", "allowed_in": "infrared", "gruneisen_parameter": 0.54, "slope_cm-1_per_GPa": 2.3, "kinetic_energy_and_motion": "O 74%, Zn 19%"}, {"frequency_cm-1": 269, "symmetry": "B2g", "allowed_in": "Raman", "gruneisen_parameter": 0.8, "slope_cm-1_per_GPa": 3.4, "kinetic_energy_and_motion": "O 59%, Zn 32%"}, {"frequency_cm-1": 274, "symmetry": "B1u", "allowed_in": "infrared", "gruneisen_parameter": null, "slope_cm-1_per_GPa": null, "kinetic_energy_and_motion": "O 54%, Zn 37%"}, {"frequency_cm-1": 281, "symmetry": "Ag", "allowed_in": "Raman", "gruneisen_parameter": -0.02, "slope_cm-1_per_GPa": -0.1, "kinetic_energy_and_motion": "O 54%, Zn 36%"}, {"frequency_cm-1": 283, "symmetry": "B2u", "allowed_in": "infrared", "gruneisen_parameter": 0.39, "slope_cm-1_per_GPa": 1.8, "kinetic_energy_and_motion": "O 66%, Si 20%"}, {"frequency_cm-1": 287, "symmetry": "B3u", "allowed_in": "infrared", "gruneisen_parameter": 0.16, "slope_cm-1_per_GPa": 0.8, "kinetic_energy_and_motion": "O 69%, Zn 21%"}, {"frequency_cm-1": 287, "symmetry": "B3g", "allowed_in": "Raman", "gruneisen_parameter": 1.01, "slope_cm-1_per_GPa": 4.6, "kinetic_energy_and_motion": "O 86%"}, {"frequency_cm-1": 289, "symmetry": "B2g", "allowed_in": "Raman", "gruneisen_parameter": -0.03, "slope_cm-1_per_GPa": -0.1, "kinetic_energy_and_motion": "O 77%, Zn 19%"}, {"frequency_cm-1": 296, "symmetry": "Ag", "allowed_in": "Raman", "gruneisen_parameter": 1.08, "slope_cm-1_per_GPa": 5.1, "kinetic_energy_and_motion": "O 76%, Zn 16%"}, {"frequency_cm-1": 300, "symmetry": "B1u", "allowed_in": "infrared", "gruneisen_parameter": 0.85, "slope_cm-1_per_GPa": 4.0, "kinetic_energy_and_motion": "O 87%"}, {"frequency_cm-1": 302, "symmetry": "B2u", "allowed_in": "infrared", "gruneisen_parameter": 0.18, "slope_cm-1_per_GPa": 0.9, "kinetic_energy_and_motion": "O 59%, Zn 26%, Si 15%"}, {"frequency_cm-1": 302, "symmetry": "B1g", "allowed_in": "Raman", "gruneisen_parameter": 0.27, "slope_cm-1_per_GPa": 1.3, "kinetic_energy_and_motion": "O 48%, Zn 37%"}, {"frequency_cm-1": 302, "symmetry": "Ag", "allowed_in": "Raman", "gruneisen_parameter": 0.41, "slope_cm-1_per_GPa": 1.9, "kinetic_energy_and_motion": "O 82%"}, {"frequency_cm-1": 305, "symmetry": "Au", "allowed_in": "neither Raman nor infrared", "gruneisen_parameter": 0.26, "slope_cm-1_per_GPa": 1.3, "kinetic_energy_and_motion": "O 77%"}, {"frequency_cm-1": 310, "symmetry": "B1u", "allowed_in": "infrared", "gruneisen_parameter": 0.03, "slope_cm-1_per_GPa": 0.1, "kinetic_energy_and_motion": "O 77%, Zn 17%"}, {"frequency_cm-1": 310, "symmetry": "B3g", "allowed_in": "Raman", "gruneisen_parameter": 0.13, "slope_cm-1_per_GPa": 0.6, "kinetic_energy_and_motion": "O 78%"}, {"frequency_cm-1": 312, "symmetry": "B2g", "allowed_in": "Raman", "gruneisen_parameter": 0.68, "slope_cm-1_per_GPa": 3.4, "kinetic_energy_and_motion": "O 86%"}, {"frequency_cm-1": 322, "symmetry": "B2u", "allowed_in": "infrared", "gruneisen_parameter": 1.2, "slope_cm-1_per_GPa": 6.1, "kinetic_energy_and_motion": "O 75%"}, {"frequency_cm-1": 322, "symmetry": "B3u", "allowed_in": "infrared", "gruneisen_parameter": 0.32, "slope_cm-1_per_GPa": 1.6, "kinetic_energy_and_motion": "O 57%, Zn 24%, Si 20%"}, {"frequency_cm-1": 322, "symmetry": "B1g", "allowed_in": "Raman", "gruneisen_parameter": 0.66, "slope_cm-1_per_GPa": 3.4, "kinetic_energy_and_motion": "O 77%, Zn 16%"}, {"frequency_cm-1": 323, "symmetry": "Au", "allowed_in": "neither Raman nor infrared", "gruneisen_parameter": 0.69, "slope_cm-1_per_GPa": 3.5, "kinetic_energy_and_motion": "O 90%"}, {"frequency_cm-1": 337, "symmetry": "Au", "allowed_in": "neither Raman nor infrared", "gruneisen_parameter": 0.9, "slope_cm-1_per_GPa": 4.8, "kinetic_energy_and_motion": "O 89%"}, {"frequency_cm-1": 338, "symmetry": "Ag", "allowed_in": "Raman", "gruneisen_parameter": 0.81, "slope_cm-1_per_GPa": 4.4, "kinetic_energy_and_motion": "O 84%"}, {"frequency_cm-1": 340, "symmetry": "B1g", "allowed_in": "Raman", "gruneisen_parameter": 0.77, "slope_cm-1_per_GPa": 4.2, "kinetic_energy_and_motion": "O 68%, Si 19%"}, {"frequency_cm-1": 340, "symmetry": "B3u", "allowed_in": "infrared", "gruneisen_parameter": 0.66, "slope_cm-1_per_GPa": 3.6, "kinetic_energy_and_motion": "O 73%, Si 17%"}, {"frequency_cm-1": 343, "symmetry": "B3g", "allowed_in": "Raman", "gruneisen_parameter": 1.08, "slope_cm-1_per_GPa": 5.9, "kinetic_energy_and_motion": "O 94%"}, {"frequency_cm-1": 351, "symmetry": "Ag", "allowed_in": "Raman", "gruneisen_parameter": 1.04, "slope_cm-1_per_GPa": 5.8, "kinetic_energy_and_motion": "O 62%, Si 23%, Zn 15%"}, {"frequency_cm-1": 352, "symmetry": "B2g", "allowed_in": "Raman", "gruneisen_parameter": 0.85, "slope_cm-1_per_GPa": 4.8, "kinetic_energy_and_motion": "O 90%"}, {"frequency_cm-1": 354, "symmetry": "B1u", "allowed_in": "infrared", "gruneisen_parameter": 0.8, "slope_cm-1_per_GPa": 4.5, "kinetic_energy_and_motion": "O 87%"}, {"frequency_cm-1": 355, "symmetry": "B3u", "allowed_in": "infrared", "gruneisen_parameter": 0.9, "slope_cm-1_per_GPa": 5.1, "kinetic_energy_and_motion": "O 73%"}, {"frequency_cm-1": 358, "symmetry": "Au", "allowed_in": "neither Raman nor infrared", "gruneisen_parameter": 0.85, "slope_cm-1_per_GPa": 4.9, "kinetic_energy_and_motion": "O 90%"}, {"frequency_cm-1": 360, "symmetry": "B1g", "allowed_in": "Raman", "gruneisen_parameter": 0.63, "slope_cm-1_per_GPa": 3.6, "kinetic_energy_and_motion": "O 77%, Si 17%"}, {"frequency_cm-1": 363, "symmetry": "B1u", "allowed_in": "infrared", "gruneisen_parameter": 0.5, "slope_cm-1_per_GPa": 2.9, "kinetic_energy_and_motion": "O 94%"}, {"frequency_cm-1": 364, "symmetry": "B3g", "allowed_in": "Raman", "gruneisen_parameter": 1.03, "slope_cm-1_per_GPa": 6.0, "kinetic_energy_and_motion": "O 87%"}, {"frequency_cm-1": 366, "symmetry": "B2g", "allowed_in": "Raman", "gruneisen_parameter": 0.68, "slope_cm-1_per_GPa": 4.0, "kinetic_energy_and_motion": "O 88%"}, {"frequency_cm-1": 373, "symmetry": "B2u", "allowed_in": "infrared", "gruneisen_parameter": 0.69, "slope_cm-1_per_GPa": 4.1, "kinetic_energy_and_motion": "O 72%, Si 19%"}, {"frequency_cm-1": 398, "symmetry": "B1g", "allowed_in": "Raman", "gruneisen_parameter": 0.2, "slope_cm-1_per_GPa": 1.3, "kinetic_energy_and_motion": "O 82%"}, {"frequency_cm-1": 407, "symmetry": "Ag", "allowed_in": "Raman", "gruneisen_parameter": -0.07, "slope_cm-1_per_GPa": -0.5, "kinetic_energy_and_motion": "O 82%"}, {"frequency_cm-1": 407, "symmetry": "B2u", "allowed_in": "infrared", "gruneisen_parameter": -0.37, "slope_cm-1_per_GPa": -2.4, "kinetic_energy_and_motion": "O 85%"}, {"frequency_cm-1": 413, "symmetry": "Au", "allowed_in": "neither Raman nor infrared", "gruneisen_parameter": -0.34, "slope_cm-1_per_GPa": -2.2, "kinetic_energy_and_motion": "O 50%, Si 47%"}, {"frequency_cm-1": 416, "symmetry": "B1u", "allowed_in": "infrared", "gruneisen_parameter": 0.04, "slope_cm-1_per_GPa": 0.2, "kinetic_energy_and_motion": "O 50%, Si 47%"}, {"frequency_cm-1": 417, "symmetry": "B2g", "allowed_in": "Raman", "gruneisen_parameter": -0.17, "slope_cm-1_per_GPa": -1.1, "kinetic_energy_and_motion": "Si 50%, O 47%"}, {"frequency_cm-1": 420, "symmetry": "B3g", "allowed_in": "Raman", "gruneisen_parameter": -0.1, "slope_cm-1_per_GPa": -0.7, "kinetic_energy_and_motion": "O 60%, Si 38%"}, {"frequency_cm-1": 423, "symmetry": "B1u", "allowed_in": "infrared", "gruneisen_parameter": -0.25, "slope_cm-1_per_GPa": -1.7, "kinetic_energy_and_motion": "O 49%, Si 44%"}, {"frequency_cm-1": 424, "symmetry": "B3u", "allowed_in": "infrared", "gruneisen_parameter": -0.71, "slope_cm-1_per_GPa": -4.8, "kinetic_energy_and_motion": "O 80%, Si 16%"}, {"frequency_cm-1": 424, "symmetry": "B1g", "allowed_in": "Raman", "gruneisen_parameter": -0.36, "slope_cm-1_per_GPa": -2.5, "kinetic_energy_and_motion": "O 80%"}, {"frequency_cm-1": 429, "symmetry": "B2u", "allowed_in": "infrared", "gruneisen_parameter": -0.74, "slope_cm-1_per_GPa": -5.0, "kinetic_energy_and_motion": "O 77%, Si 16%"}, {"frequency_cm-1": 431, "symmetry": "Au", "allowed_in": "neither Raman nor infrared", "gruneisen_parameter": -0.19, "slope_cm-1_per_GPa": -1.3, "kinetic_energy_and_motion": "O 50%, Si 40%"}, {"frequency_cm-1": 431, "symmetry": "B2g", "allowed_in": "Raman", "gruneisen_parameter": -0.17, "slope_cm-1_per_GPa": -1.1, "kinetic_energy_and_motion": "O 55%, Si 38%"}, {"frequency_cm-1": 436, "symmetry": "B3g", "allowed_in": "Raman", "gruneisen_parameter": -0.42, "slope_cm-1_per_GPa": -2.9, "kinetic_energy_and_motion": "Si 46%, O 43%"}, {"frequency_cm-1": 450, "symmetry": "B3g", "allowed_in": "Raman", "gruneisen_parameter": 0.1, "slope_cm-1_per_GPa": 0.7, "kinetic_energy_and_motion": "O 93%"}, {"frequency_cm-1": 451, "symmetry": "Ag", "allowed_in": "Raman", "gruneisen_parameter": -0.4, "slope_cm-1_per_GPa": -2.9, "kinetic_energy_and_motion": "O 84%"}, {"frequency_cm-1": 451, "symmetry": "B3u", "allowed_in": "infrared", "gruneisen_parameter": -0.35, "slope_cm-1_per_GPa": -2.5, "kinetic_energy_and_motion": "O 81%"}, {"frequency_cm-1": 453, "symmetry": "B1u", "allowed_in": "infrared", "gruneisen_parameter": 0.29, "slope_cm-1_per_GPa": 2.1, "kinetic_energy_and_motion": "O 76%, Si 22%"}, {"frequency_cm-1": 454, "symmetry": "B2g", "allowed_in": "Raman", "gruneisen_parameter": 0.26, "slope_cm-1_per_GPa": 1.9, "kinetic_energy_and_motion": "O 91%"}, {"frequency_cm-1": 457, "symmetry": "B2g", "allowed_in": "Raman", "gruneisen_parameter": 0.19, "slope_cm-1_per_GPa": 1.4, "kinetic_energy_and_motion": "O 82%, Si 16%"}, {"frequency_cm-1": 457, "symmetry": "Au", "allowed_in": "neither Raman nor infrared", "gruneisen_parameter": 0.38, "slope_cm-1_per_GPa": 2.8, "kinetic_energy_and_motion": "O 80%, Si 19%"}, {"frequency_cm-1": 461, "symmetry": "B3g", "allowed_in": "Raman", "gruneisen_parameter": 0.23, "slope_cm-1_per_GPa": 1.7, "kinetic_energy_and_motion": "O 86%"}, {"frequency_cm-1": 474, "symmetry": "B1u", "allowed_in": "infrared", "gruneisen_parameter": 0.09, "slope_cm-1_per_GPa": 0.7, "kinetic_energy_and_motion": "O 69%, Si 27%"}, {"frequency_cm-1": 475, "symmetry": "Au", "allowed_in": "neither Raman nor infrared", "gruneisen_parameter": 0.0, "slope_cm-1_per_GPa": 0.0, "kinetic_energy_and_motion": "O 75%, Si 16%"}, {"frequency_cm-1": 477, "symmetry": "B1u", "allowed_in": "infrared", "gruneisen_parameter": 0.35, "slope_cm-1_per_GPa": 2.7, "kinetic_energy_and_motion": "O 89%"}, {"frequency_cm-1": 479, "symmetry": "B2g", "allowed_in": "Raman", "gruneisen_parameter": -0.03, "slope_cm-1_per_GPa": -0.2, "kinetic_energy_and_motion": "O 71%, Si 25%"}, {"frequency_cm-1": 482, "symmetry": "Au", "allowed_in": "neither Raman nor infrared", "gruneisen_parameter": 0.41, "slope_cm-1_per_GPa": 3.2, "kinetic_energy_and_motion": "O 92%"}, {"frequency_cm-1": 483, "symmetry": "B2u", "allowed_in": "infrared", "gruneisen_parameter": 0.07, "slope_cm-1_per_GPa": 0.6, "kinetic_energy_and_motion": "O 74%, Si 24%"}, {"frequency_cm-1": 484, "symmetry": "B3u", "allowed_in": "infrared", "gruneisen_parameter": -0.01, "slope_cm-1_per_GPa": -0.1, "kinetic_energy_and_motion": "O 78%, Si 21%"}, {"frequency_cm-1": 486, "symmetry": "Ag", "allowed_in": "Raman", "gruneisen_parameter": 0.29, "slope_cm-1_per_GPa": 2.2, "kinetic_energy_and_motion": "O 77%, Si 21%"}, {"frequency_cm-1": 493, "symmetry": "B1g", "allowed_in": "Raman", "gruneisen_parameter": 0.17, "slope_cm-1_per_GPa": 1.4, "kinetic_energy_and_motion": "O 67%, Si 32%"}, {"frequency_cm-1": 496, "symmetry": "B2u", "allowed_in": "infrared", "gruneisen_parameter": 0.13, "slope_cm-1_per_GPa": 1.1, "kinetic_energy_and_motion": "O 68%, Si 31%"}, {"frequency_cm-1": 496, "symmetry": "B3u", "allowed_in": "infrared", "gruneisen_parameter": 0.35, "slope_cm-1_per_GPa": 2.7, "kinetic_energy_and_motion": "O 77%, Si 17%"}, {"frequency_cm-1": 502, "symmetry": "B1u", "allowed_in": "infrared", "gruneisen_parameter": 0.21, "slope_cm-1_per_GPa": 1.7, "kinetic_energy_and_motion": "O 78%, Zn 15%"}, {"frequency_cm-1": 512, "symmetry": "B1g", "allowed_in": "Raman", "gruneisen_parameter": 0.03, "slope_cm-1_per_GPa": 0.2, "kinetic_energy_and_motion": "O 70%, Si 28%"}, {"frequency_cm-1": 514, "symmetry": "B3g", "allowed_in": "Raman", "gruneisen_parameter": 0.13, "slope_cm-1_per_GPa": 1.0, "kinetic_energy_and_motion": "O 82%"}, {"frequency_cm-1": 516, "symmetry": "Ag", "allowed_in": "Raman", "gruneisen_parameter": -0.12, "slope_cm-1_per_GPa": -1.0, "kinetic_energy_and_motion": "O 66%, Si 32%"}, {"frequency_cm-1": 517, "symmetry": "B3u", "allowed_in": "infrared", "gruneisen_parameter": -0.13, "slope_cm-1_per_GPa": -1.1, "kinetic_energy_and_motion": "O 67%, Si 30%"}, {"frequency_cm-1": 523, "symmetry": "Ag", "allowed_in": "Raman", "gruneisen_parameter": 0.04, "slope_cm-1_per_GPa": 0.3, "kinetic_energy_and_motion": "O 79%, Si 18%"}, {"frequency_cm-1": 523, "symmetry": "B3g", "allowed_in": "Raman", "gruneisen_parameter": 0.07, "slope_cm-1_per_GPa": 0.6, "kinetic_energy_and_motion": "O 95%"}, {"frequency_cm-1": 525, "symmetry": "Au", "allowed_in": "neither Raman nor infrared", "gruneisen_parameter": 0.27, "slope_cm-1_per_GPa": 2.2, "kinetic_energy_and_motion": "O 93%"}, {"frequency_cm-1": 527, "symmetry": "B2g", "allowed_in": "Raman", "gruneisen_parameter": 0.08, "slope_cm-1_per_GPa": 0.7, "kinetic_energy_and_motion": "O 79%"}, {"frequency_cm-1": 533, "symmetry": "B2g", "allowed_in": "Raman", "gruneisen_parameter": 0.26, "slope_cm-1_per_GPa": 2.2, "kinetic_energy_and_motion": "O 94%"}, {"frequency_cm-1": 535, "symmetry": "Au", "allowed_in": "neither Raman nor infrared", "gruneisen_parameter": 0.21, "slope_cm-1_per_GPa": 1.8, "kinetic_energy_and_motion": "O 90%"}, {"frequency_cm-1": 535, "symmetry": "B1u", "allowed_in": "infrared", "gruneisen_parameter": 0.26, "slope_cm-1_per_GPa": 2.2, "kinetic_energy_and_motion": "O 88%"}, {"frequency_cm-1": 540, "symmetry": "B1u", "allowed_in": "infrared", "gruneisen_parameter": 0.22, "slope_cm-1_per_GPa": 1.9, "kinetic_energy_and_motion": "O 92%"}, {"frequency_cm-1": 542, "symmetry": "B1g", "allowed_in": "Raman", "gruneisen_parameter": -0.02, "slope_cm-1_per_GPa": -0.1, "kinetic_energy_and_motion": "O 81%, Si 17%"}, {"frequency_cm-1": 548, "symmetry": "B2u", "allowed_in": "infrared", "gruneisen_parameter": -0.04, "slope_cm-1_per_GPa": -0.3, "kinetic_energy_and_motion": "O 81%"}, {"frequency_cm-1": 549, "symmetry": "B3g", "allowed_in": "Raman", "gruneisen_parameter": 0.28, "slope_cm-1_per_GPa": 2.4, "kinetic_energy_and_motion": "O 73%, Si 16%"}, {"frequency_cm-1": 550, "symmetry": "Au", "allowed_in": "neither Raman nor infrared", "gruneisen_parameter": 0.25, "slope_cm-1_per_GPa": 2.2, "kinetic_energy_and_motion": "O 71%, Si 18%"}, {"frequency_cm-1": 553, "symmetry": "Ag", "allowed_in": "Raman", "gruneisen_parameter": 0.04, "slope_cm-1_per_GPa": 0.4, "kinetic_energy_and_motion": "O 66%, Si 24%"}, {"frequency_cm-1": 556, "symmetry": "B2u", "allowed_in": "infrared", "gruneisen_parameter": 0.28, "slope_cm-1_per_GPa": 2.4, "kinetic_energy_and_motion": "O 72%, Si 21%"}, {"frequency_cm-1": 557, "symmetry": "B1g", "allowed_in": "Raman", "gruneisen_parameter": 0.03, "slope_cm-1_per_GPa": 0.2, "kinetic_energy_and_motion": "O 72%, Si 17%"}, {"frequency_cm-1": 559, "symmetry": "B3g", "allowed_in": "Raman", "gruneisen_parameter": 0.36, "slope_cm-1_per_GPa": 3.2, "kinetic_energy_and_motion": "O 80%, Si 15%"}, {"frequency_cm-1": 561, "symmetry": "B2g", "allowed_in": "Raman", "gruneisen_parameter": 0.35, "slope_cm-1_per_GPa": 3.1, "kinetic_energy_and_motion": "O 82%"}, {"frequency_cm-1": 561, "symmetry": "B3u", "allowed_in": "infrared", "gruneisen_parameter": 0.25, "slope_cm-1_per_GPa": 2.2, "kinetic_energy_and_motion": "O 71%, Si 20%"}, {"frequency_cm-1": 625, "symmetry": "B2u", "allowed_in": "infrared", "gruneisen_parameter": 0.28, "slope_cm-1_per_GPa": 2.8, "kinetic_energy_and_motion": "O 54%, Si 44%"}, {"frequency_cm-1": 635, "symmetry": "Ag", "allowed_in": "Raman", "gruneisen_parameter": 0.29, "slope_cm-1_per_GPa": 2.9, "kinetic_energy_and_motion": "O 52%, Si 44%"}, {"frequency_cm-1": 638, "symmetry": "B1g", "allowed_in": "Raman", "gruneisen_parameter": 0.31, "slope_cm-1_per_GPa": 3.1, "kinetic_energy_and_motion": "O 57%, Si 41%"}, {"frequency_cm-1": 641, "symmetry": "B3u", "allowed_in": "infrared", "gruneisen_parameter": 0.37, "slope_cm-1_per_GPa": 3.8, "kinetic_energy_and_motion": "O 61%, Si 37%"}, {"frequency_cm-1": 661, "symmetry": "B2u", "allowed_in": "infrared", "gruneisen_parameter": 0.51, "slope_cm-1_per_GPa": 5.4, "kinetic_energy_and_motion": "O 75%, Si 25%"}, {"frequency_cm-1": 662, "symmetry": "B3u", "allowed_in": "infrared", "gruneisen_parameter": 0.46, "slope_cm-1_per_GPa": 4.8, "kinetic_energy_and_motion": "O 68%, Si 30%"}, {"frequency_cm-1": 663, "symmetry": "Ag", "allowed_in": "Raman", "gruneisen_parameter": 0.5, "slope_cm-1_per_GPa": 5.2, "kinetic_energy_and_motion": "O 67%, Si 32%"}, {"frequency_cm-1": 663, "symmetry": "B1g", "allowed_in": "Raman", "gruneisen_parameter": 0.44, "slope_cm-1_per_GPa": 4.7, "kinetic_energy_and_motion": "O 72%, Si 27%"}, {"frequency_cm-1": 769, "symmetry": "Au", "allowed_in": "neither Raman nor infrared", "gruneisen_parameter": 0.14, "slope_cm-1_per_GPa": 1.6, "kinetic_energy_and_motion": "Si 84%, O 16%; stretches Si–O"}, {"frequency_cm-1": 769, "symmetry": "B1u", "allowed_in": "infrared", "gruneisen_parameter": 0.11, "slope_cm-1_per_GPa": 1.4, "kinetic_energy_and_motion": "Si 83%, O 17%; stretches Si–O"}, {"frequency_cm-1": 774, "symmetry": "B3g", "allowed_in": "Raman", "gruneisen_parameter": 0.03, "slope_cm-1_per_GPa": 0.4, "kinetic_energy_and_motion": "Si 85%; stretches Si–O"}, {"frequency_cm-1": 776, "symmetry": "Au", "allowed_in": "neither Raman nor infrared", "gruneisen_parameter": -0.1, "slope_cm-1_per_GPa": -1.2, "kinetic_energy_and_motion": "Si 85%; stretches Si–O"}, {"frequency_cm-1": 779, "symmetry": "B2g", "allowed_in": "Raman", "gruneisen_parameter": 0.16, "slope_cm-1_per_GPa": 1.9, "kinetic_energy_and_motion": "Si 83%, O 17%; stretches Si–O"}, {"frequency_cm-1": 781, "symmetry": "B1u", "allowed_in": "infrared", "gruneisen_parameter": -0.04, "slope_cm-1_per_GPa": -0.5, "kinetic_energy_and_motion": "Si 83%, O 17%; stretches Si–O"}, {"frequency_cm-1": 783, "symmetry": "B3g", "allowed_in": "Raman", "gruneisen_parameter": 0.08, "slope_cm-1_per_GPa": 1.0, "kinetic_energy_and_motion": "Si 82%, O 18%; stretches Si–O"}, {"frequency_cm-1": 783, "symmetry": "B2g", "allowed_in": "Raman", "gruneisen_parameter": -0.02, "slope_cm-1_per_GPa": -0.2, "kinetic_energy_and_motion": "Si 82%, O 18%; stretches Si–O"}, {"frequency_cm-1": 839, "symmetry": "B1u", "allowed_in": "infrared", "gruneisen_parameter": 0.49, "slope_cm-1_per_GPa": 6.5, "kinetic_energy_and_motion": "O 77%, Si 23%; stretches Si–O"}, {"frequency_cm-1": 851, "symmetry": "B2g", "allowed_in": "Raman", "gruneisen_parameter": null, "slope_cm-1_per_GPa": null, "kinetic_energy_and_motion": "O 77%, Si 22%; stretches Si–O"}, {"frequency_cm-1": 853, "symmetry": "Au", "allowed_in": "neither Raman nor infrared", "gruneisen_parameter": null, "slope_cm-1_per_GPa": null, "kinetic_energy_and_motion": "O 77%, Si 23%; stretches Si–O"}, {"frequency_cm-1": 854, "symmetry": "B3g", "allowed_in": "Raman", "gruneisen_parameter": null, "slope_cm-1_per_GPa": null, "kinetic_energy_and_motion": "O 81%, Si 19%; stretches Si–O"}, {"frequency_cm-1": 866, "symmetry": "Au", "allowed_in": "neither Raman nor infrared", "gruneisen_parameter": null, "slope_cm-1_per_GPa": null, "kinetic_energy_and_motion": "O 79%, Si 21%; stretches Si–O"}, {"frequency_cm-1": 870, "symmetry": "B2g", "allowed_in": "Raman", "gruneisen_parameter": null, "slope_cm-1_per_GPa": null, "kinetic_energy_and_motion": "O 78%, Si 22%; stretches Si–O"}, {"frequency_cm-1": 877, "symmetry": "B3g", "allowed_in": "Raman", "gruneisen_parameter": null, "slope_cm-1_per_GPa": null, "kinetic_energy_and_motion": "O 72%, Si 28%; stretches Si–O"}, {"frequency_cm-1": 882, "symmetry": "B1u", "allowed_in": "infrared", "gruneisen_parameter": null, "slope_cm-1_per_GPa": null, "kinetic_energy_and_motion": "O 80%, Si 20%; stretches Si–O"}, {"frequency_cm-1": 896, "symmetry": "B2u", "allowed_in": "infrared", "gruneisen_parameter": null, "slope_cm-1_per_GPa": null, "kinetic_energy_and_motion": "O 64%, Si 36%; stretches Si–O"}, {"frequency_cm-1": 899, "symmetry": "Ag", "allowed_in": "Raman", "gruneisen_parameter": null, "slope_cm-1_per_GPa": null, "kinetic_energy_and_motion": "O 71%, Si 28%; stretches Si–O"}, {"frequency_cm-1": 918, "symmetry": "B1g", "allowed_in": "Raman", "gruneisen_parameter": null, "slope_cm-1_per_GPa": null, "kinetic_energy_and_motion": "O 66%, Si 34%; stretches Si–O"}, {"frequency_cm-1": 919, "symmetry": "B3u", "allowed_in": "infrared", "gruneisen_parameter": 0.56, "slope_cm-1_per_GPa": 8.2, "kinetic_energy_and_motion": "O 65%, Si 35%; stretches Si–O"}, {"frequency_cm-1": 935, "symmetry": "Ag", "allowed_in": "Raman", "gruneisen_parameter": 0.58, "slope_cm-1_per_GPa": 8.7, "kinetic_energy_and_motion": "O 56%, Si 43%; stretches Si–O"}, {"frequency_cm-1": 938, "symmetry": "B1u", "allowed_in": "infrared", "gruneisen_parameter": 0.52, "slope_cm-1_per_GPa": 7.8, "kinetic_energy_and_motion": "O 62%, Si 38%; stretches Si–O"}, {"frequency_cm-1": 950, "symmetry": "B3g", "allowed_in": "Raman", "gruneisen_parameter": 0.47, "slope_cm-1_per_GPa": 7.2, "kinetic_energy_and_motion": "O 71%, Si 29%; stretches Si–O"}, {"frequency_cm-1": 952, "symmetry": "B2g", "allowed_in": "Raman", "gruneisen_parameter": 0.48, "slope_cm-1_per_GPa": 7.2, "kinetic_energy_and_motion": "O 63%, Si 36%; stretches Si–O"}, {"frequency_cm-1": 953, "symmetry": "Au", "allowed_in": "neither Raman nor infrared", "gruneisen_parameter": 0.54, "slope_cm-1_per_GPa": 8.2, "kinetic_energy_and_motion": "O 63%, Si 37%; stretches Si–O"}, {"frequency_cm-1": 959, "symmetry": "B3u", "allowed_in": "infrared", "gruneisen_parameter": 0.32, "slope_cm-1_per_GPa": 4.8, "kinetic_energy_and_motion": "O 66%, Si 34%; stretches Si–O"}, {"frequency_cm-1": 964, "symmetry": "B1g", "allowed_in": "Raman", "gruneisen_parameter": 0.45, "slope_cm-1_per_GPa": 6.9, "kinetic_energy_and_motion": "O 67%, Si 33%; stretches Si–O"}, {"frequency_cm-1": 965, "symmetry": "Ag", "allowed_in": "Raman", "gruneisen_parameter": 0.41, "slope_cm-1_per_GPa": 6.2, "kinetic_energy_and_motion": "O 64%, Si 36%; stretches Si–O"}, {"frequency_cm-1": 966, "symmetry": "B2u", "allowed_in": "infrared", "gruneisen_parameter": 0.33, "slope_cm-1_per_GPa": 5.1, "kinetic_energy_and_motion": "O 66%, Si 34%; stretches Si–O"}, {"frequency_cm-1": 969, "symmetry": "B3g", "allowed_in": "Raman", "gruneisen_parameter": 0.49, "slope_cm-1_per_GPa": 7.6, "kinetic_energy_and_motion": "O 62%, Si 37%; stretches Si–O"}, {"frequency_cm-1": 970, "symmetry": "B3u", "allowed_in": "infrared", "gruneisen_parameter": 0.23, "slope_cm-1_per_GPa": 3.6, "kinetic_energy_and_motion": "O 67%, Si 32%; stretches Si–O"}, {"frequency_cm-1": 972, "symmetry": "B1g", "allowed_in": "Raman", "gruneisen_parameter": 0.32, "slope_cm-1_per_GPa": 4.9, "kinetic_energy_and_motion": "O 66%, Si 33%; stretches Si–O"}, {"frequency_cm-1": 974, "symmetry": "B2u", "allowed_in": "infrared", "gruneisen_parameter": 0.39, "slope_cm-1_per_GPa": 6.0, "kinetic_energy_and_motion": "O 65%, Si 35%; stretches Si–O"}, {"frequency_cm-1": 978, "symmetry": "B2g", "allowed_in": "Raman", "gruneisen_parameter": 0.36, "slope_cm-1_per_GPa": 5.6, "kinetic_energy_and_motion": "O 68%, Si 32%; stretches Si–O"}, {"frequency_cm-1": 983, "symmetry": "Ag", "allowed_in": "Raman", "gruneisen_parameter": 0.18, "slope_cm-1_per_GPa": 2.8, "kinetic_energy_and_motion": "O 72%, Si 28%; stretches Si–O"}, {"frequency_cm-1": 983, "symmetry": "Au", "allowed_in": "neither Raman nor infrared", "gruneisen_parameter": 0.36, "slope_cm-1_per_GPa": 5.7, "kinetic_energy_and_motion": "O 66%, Si 34%; stretches Si–O"}, {"frequency_cm-1": 990, "symmetry": "B3u", "allowed_in": "infrared", "gruneisen_parameter": -0.45, "slope_cm-1_per_GPa": -7.1, "kinetic_energy_and_motion": "O 75%, Si 25%; stretches Si–O"}, {"frequency_cm-1": 991, "symmetry": "B2u", "allowed_in": "infrared", "gruneisen_parameter": -0.44, "slope_cm-1_per_GPa": -6.9, "kinetic_energy_and_motion": "O 75%, Si 25%; stretches Si–O"}, {"frequency_cm-1": 991, "symmetry": "B1g", "allowed_in": "Raman", "gruneisen_parameter": -0.44, "slope_cm-1_per_GPa": -7.0, "kinetic_energy_and_motion": "O 75%, Si 25%; stretches Si–O"}, {"frequency_cm-1": 992, "symmetry": "Ag", "allowed_in": "Raman", "gruneisen_parameter": -0.31, "slope_cm-1_per_GPa": -4.9, "kinetic_energy_and_motion": "O 74%, Si 26%; stretches Si–O"}, {"frequency_cm-1": 999, "symmetry": "B1u", "allowed_in": "infrared", "gruneisen_parameter": null, "slope_cm-1_per_GPa": null, "kinetic_energy_and_motion": "O 65%, Si 35%; stretches Si–O"}, {"frequency_cm-1": 1030, "symmetry": "Au", "allowed_in": "neither Raman nor infrared", "gruneisen_parameter": -0.61, "slope_cm-1_per_GPa": -10.0, "kinetic_energy_and_motion": "O 88%; stretches Si–O"}, {"frequency_cm-1": 1031, "symmetry": "B1u", "allowed_in": "infrared", "gruneisen_parameter": -0.58, "slope_cm-1_per_GPa": -9.4, "kinetic_energy_and_motion": "O 86%; stretches Si–O"}, {"frequency_cm-1": 1037, "symmetry": "B1g", "allowed_in": "Raman", "gruneisen_parameter": 0.11, "slope_cm-1_per_GPa": 1.8, "kinetic_energy_and_motion": "O 75%, Si 25%; stretches Si–O"}, {"frequency_cm-1": 1038, "symmetry": "B3u", "allowed_in": "infrared", "gruneisen_parameter": 0.12, "slope_cm-1_per_GPa": 2.0, "kinetic_energy_and_motion": "O 76%, Si 24%; stretches Si–O"}, {"frequency_cm-1": 1038, "symmetry": "B2u", "allowed_in": "infrared", "gruneisen_parameter": 0.12, "slope_cm-1_per_GPa": 2.0, "kinetic_energy_and_motion": "O 75%, Si 25%; stretches Si–O"}, {"frequency_cm-1": 1038, "symmetry": "Ag", "allowed_in": "Raman", "gruneisen_parameter": 0.13, "slope_cm-1_per_GPa": 2.1, "kinetic_energy_and_motion": "O 76%, Si 24%; stretches Si–O"}, {"frequency_cm-1": 1047, "symmetry": "B3g", "allowed_in": "Raman", "gruneisen_parameter": -0.56, "slope_cm-1_per_GPa": -9.3, "kinetic_energy_and_motion": "O 84%, Si 16%; stretches Si–O"}, {"frequency_cm-1": 1051, "symmetry": "B2g", "allowed_in": "Raman", "gruneisen_parameter": -0.53, "slope_cm-1_per_GPa": -8.9, "kinetic_energy_and_motion": "O 81%, Si 19%; stretches Si–O"}, {"frequency_cm-1": 1074, "symmetry": "B1g", "allowed_in": "Raman", "gruneisen_parameter": 0.44, "slope_cm-1_per_GPa": 7.5, "kinetic_energy_and_motion": "O 57%, Si 43%; stretches Si–O"}, {"frequency_cm-1": 1077, "symmetry": "B3u", "allowed_in": "infrared", "gruneisen_parameter": 0.37, "slope_cm-1_per_GPa": 6.4, "kinetic_energy_and_motion": "O 58%, Si 42%; stretches Si–O"}, {"frequency_cm-1": 1085, "symmetry": "B2u", "allowed_in": "infrared", "gruneisen_parameter": 0.41, "slope_cm-1_per_GPa": 7.0, "kinetic_energy_and_motion": "O 59%, Si 41%; stretches Si–O"}, {"frequency_cm-1": 1094, "symmetry": "B1u", "allowed_in": "infrared", "gruneisen_parameter": 0.22, "slope_cm-1_per_GPa": 3.8, "kinetic_energy_and_motion": "O 87%; stretches Si–O"}, {"frequency_cm-1": 1094, "symmetry": "B2g", "allowed_in": "Raman", "gruneisen_parameter": 0.21, "slope_cm-1_per_GPa": 3.7, "kinetic_energy_and_motion": "O 87%; stretches Si–O"}, {"frequency_cm-1": 1113, "symmetry": "Au", "allowed_in": "neither Raman nor infrared", "gruneisen_parameter": 0.22, "slope_cm-1_per_GPa": 3.9, "kinetic_energy_and_motion": "O 83%, Si 17%; stretches Si–O"}, {"frequency_cm-1": 1114, "symmetry": "B3g", "allowed_in": "Raman", "gruneisen_parameter": 0.2, "slope_cm-1_per_GPa": 3.5, "kinetic_energy_and_motion": "O 83%, Si 17%; stretches Si–O"}], "bulk_modulus_GPa": 63, "percent_change_of_axes_for_1_percent_of_volume": {"a": 0.26, "b": 0.25, "c": 0.49}}, "measured": ["Measured on ZnSiO3 (ilmenite): bulk modulus 216 GPa (K' assumed 4, static compression XRD)."], "structure": {"cell": {"a": 5.295, "b": 18.203, "c": 9.198}, "sites": [["Zn", "8c", 0.0857, 0.1262, 0.1415], ["Zn", "8c", 0.0889, 0.1237, 0.4852], ["Si", "8c", 0.0951, 0.7251, 0.6643], ["Si", "8c", 0.2186, 0.0272, 0.8339], ["O", "8c", 0.0663, 0.552, 0.715], ["O", "8c", 0.0974, 0.6852, 0.1662], ["O", "8c", 0.1234, 0.6882, 0.5057], ["O", "8c", 0.161, 0.1966, 0.757], ["O", "8c", 0.2114, 0.5675, 0.985], ["O", "8c", 0.2211, 0.5623, 0.3392]], "relaxed_in": "r²SCAN", "starting_structure": "a measured one from the Crystallography Open Database"}, "ground_state": {"method": "r²SCAN", "program": "dft", "energy_above_hull_meV_per_atom": 29, "magnetic_order": "none"}, "notes_on_the_results": {"notes": ["The lines at 71, 74, 97, 105, 196, 207, 218, 232, 243, 265, 274, 851, 853, 854, 866, 870, 877, 882, 896, 899, 918 and 999 cm⁻¹ move too unevenly on the two sides to have a single slope. Squeezing and stretching give Grüneisen parameters of −1.01 and −4.87 at 71 cm⁻¹; −2.77 and −5.28 at 74 cm⁻¹; 3.88 and 2.05 at 97 cm⁻¹; 2.97 and 1.42 at 105 cm⁻¹; 1.28 and 0.29 at 196 cm⁻¹; 1.73 and 0.78 at 207 cm⁻¹; 0.59 and −0.34 at 218 cm⁻¹; 1.67 and 0.99 at 232 cm⁻¹; 1.19 and 0.55 at 243 cm⁻¹; 1.38 and 0.75 at 265 cm⁻¹; 0.14 and −0.51 at 274 cm⁻¹; 0.64 and 0.38 at 851 cm⁻¹; 0.56 and 0.30 at 853 cm⁻¹; 0.54 and 0.31 at 854 cm⁻¹; 0.51 and 0.29 at 866 cm⁻¹; 0.43 and 0.21 at 870 cm⁻¹; 0.49 and 0.21 at 877 cm⁻¹; 0.45 and 0.22 at 882 cm⁻¹; 0.47 and 0.19 at 896 cm⁻¹; 0.37 and 0.11 at 899 cm⁻¹; 0.41 and 0.23 at 918 cm⁻¹; 0.41 and 0.23 at 999 cm⁻¹. Any other figure for such a line is the mean of the two sides', and counts as no value.", "A separate calculation of its harmonic spectrum, by frozen waves, found no imaginary mode at its own wavevectors."]}, "run_times": {"this_property": ["r²SCAN relaxation in a fixed cell, 8 runs (80 atoms, 40 k-points): from 70 s (6 steps) to 2.5 min (2 steps) on 16 vCPUs (Intel Xeon), summing to 12 min.", "r²SCAN DFPT Γ-point phonons with their ground state, 3 runs (80 atoms, 12 k-points): 7.5 to 15 min each on 16 vCPUs (Intel Xeon), summing to 31 min.", "Together these used 12 vCPU-hours."]}}